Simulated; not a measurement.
{"formula": "C11H15N5OS2", "space_group": "P-1", "property": "relaxed structure and formation energy", "method": {"name": "r²SCAN+rVV10", "program": "dft", "known_error": "On molecular and organic crystals with hydrogen in our tests, none with a Hubbard U, it put 14 formation energies 0.1 eV per atom below their measured enthalpies, and made volumes 5% too small, on average. Its competing phases and elements may have used any of our builds. Put on one zero, their energies agreed within 0.13 meV per atom in nine of ten, but about one magnetic run in fifty ended in another state."}, "notes": ["The hull is built from a list of measured and predicted phases of these elements, in the same method. Most of those were relaxed by a learned potential and then loosely by DFT, which in a few left the potential's cell as it was.", "The formation energy leaves out zero-point energy, which matters with so much hydrogen.", "The cohesive energy is relative to free atoms, and not to free molecules.", "An organic compound can lie far above the hull and still keep, since its bonds change only over high barriers.", "The groups are judged by their atoms' distances, and leave out bonds to metals.", "A label such as C1 counts that element's sites, in the structure's order.", "The formation energy is relative to graphite, H₂ molecules, O₂ molecules, N₂ molecules and orthorhombic S₈.", "Our list of phases has no other structure of this formula, so none was compared.", "In a crystal of molecules, the gap in r²SCAN+rVV10 was typically 35 to 45% narrower than by G₀W₀ in our tests."], "structure": {"cell": {"a": 8.701, "b": 9.85, "c": 9.91, "alpha": 58.38, "beta": 80.76, "gamma": 68.77}, "sites": [["C", "2i", 0.0054, 0.2051, 0.0454], ["C", "2i", 0.0645, 0.849, 0.7902], ["C", "2i", 0.0447, 0.6519, 0.7208], ["C", "2i", 0.1688, 0.7076, 0.758], ["C", "2i", 0.2061, 0.6067, 0.374], ["C", "2i", 0.2735, 0.7751, 0.6142], ["C", "2i", 0.3012, 0.4183, 0.3123], ["C", "2i", 0.2995, 0.171, 0.5858], ["C", "2i", 0.2801, 0.5586, 0.902], ["C", "2i", 0.315, 1.0042, 0.1516], ["C", "2i", 0.4544, 0.0894, 0.6843], ["H", "2i", 0.0285, 0.2441, 0.3869], ["H", "2i", -0.0401, 0.6142, 0.8168], ["H", "2i", 0.05, 0.3102, 0.0048], ["H", "2i", 0.0931, 0.7506, 0.0395], ["H", "2i", 0.1114, 0.546, 0.7019], ["H", "2i", 0.1583, 0.7294, 0.3641], ["H", "2i", 0.1966, 0.8811, 0.51], ["H", "2i", 0.192, 0.1647, 0.6598], ["H", "2i", 0.2095, 0.4951, 1.0027], ["H", "2i", 0.308, 0.1034, 0.5248], ["H", "2i", 0.3493, 0.3454, 0.2539], ["H", "2i", 0.3427, 0.6742, 0.5887], ["H", "2i", 0.3615, 0.8167, 0.6375], ["H", "2i", 0.3576, 0.599, 0.9406], ["H", "2i", 0.3606, 0.4654, 0.8706], ["O", "2i", 0.0369, 0.9968, 0.6901], ["N", "2i", 0.2132, 0.466, 0.5101], ["N", "2i", 0.2596, 0.5838, 0.2484], ["N", "2i", 0.2736, 0.3468, 0.4681], ["N", "2i", 0.3078, 0.1104, 0.196], ["N", "2i", 0.4394, 0.0553, 0.2905], ["S", "2i", 0.1654, 0.0355, 0.032], ["S", "2i", 0.5106, 0.1746, 0.7757]], "relaxed_in": "r²SCAN+rVV10", "before_relaxation": {"source": "a measured one from the Crystallography Open Database", "space_group": "P-1", "cell": {"a": 8.972, "b": 10.11, "c": 10.173, "alpha": 60.73, "beta": 80.34, "gamma": 65.42}, "sites": [["C", "2i", 0.0158, 0.191, 0.0481], ["C", "2i", 0.0658, 0.8532, 0.8017], ["C", "2i", 0.0686, 0.6417, 0.7445], ["C", "2i", 0.178, 0.7127, 0.7691], ["C", "2i", 0.2003, 0.5979, 0.3766], ["C", "2i", 0.2626, 0.7749, 0.6225], ["C", "2i", 0.2751, 0.4038, 0.3298], ["C", "2i", 0.2921, 0.1795, 0.5949], ["C", "2i", 0.2994, 0.5845, 0.8962], ["C", "2i", 0.3267, 0.9901, 0.1575], ["C", "2i", 0.4489, 0.1004, 0.6854], ["H", "2i", 0.0079, 0.2739, 0.3391], ["H", "2i", 0.0097, 0.6028, 0.8338], ["H", "2i", 0.0561, 0.2739, 0.0289], ["H", "2i", 0.0658, 0.7611, 0.0311], ["H", "2i", 0.136, 0.5522, 0.7235], ["H", "2i", 0.1665, 0.7043, 0.363], ["H", "2i", 0.1816, 0.8581, 0.5422], ["H", "2i", 0.2013, 0.1817, 0.6618], ["H", "2i", 0.243, 0.5437, 0.9868], ["H", "2i", 0.2954, 0.1133, 0.5496], ["H", "2i", 0.3066, 0.3398, 0.2807], ["H", "2i", 0.3272, 0.6853, 0.6008], ["H", "2i", 0.3325, 0.8208, 0.6317], ["H", "2i", 0.366, 0.6311, 0.9096], ["H", "2i", 0.3679, 0.4958, 0.8744], ["O", "2i", 0.0413, 0.9947, 0.7133], ["N", "2i", 0.2154, 0.471, 0.5103], ["N", "2i", 0.2371, 0.5629, 0.2618], ["N", "2i", 0.2627, 0.3466, 0.4764], ["N", "2i", 0.3114, 0.095, 0.2014], ["N", "2i", 0.4444, 0.0403, 0.2933], ["S", "2i", 0.1834, 0.0187, 0.0388], ["S", "2i", 0.4991, 0.1865, 0.7734]]}}, "values": {"formation_energy_eV_per_atom": -0.06, "energy_above_hull_meV_per_atom": 244, "cohesive_energy_eV_per_atom": 4.56, "band_gap_eV": 3.64, "gap_is_direct": true, "least_direct_gap_eV": 3.64, "density_g_per_cm3": 1.47, "volume_Å3_per_atom": 9.91, "magnetic_order": "none", "covalent_groups_of_non_metals_per_formula_unit": {"C11H15N5OS2": 1}, "dimensions_of_bonding": 0, "is_polar": false, "nearest_neighbours_Å": {"C–H": 1.08, "C–O": 1.21, "C–N": 1.3, "C–C": 1.49, "C–S": 1.73}, "neighbours": {"C1": "2 H at 1.09 and 1.10 Å (107° apart), 1 C at 1.52 Å and 1 S at 1.80 Å (C–C–S 113°)", "C2": "1 O at 1.21 Å and 2 C at 1.52 Å", "C3, C6 and C9": "3 H at 1.09 Å and 1 C at 1.53 to 1.54 Å", "C4": "4 C (1 at 1.52, 2 at 1.53 and 1 at 1.54 Å)", "C5 and C7": "1 H at 1.08 Å and 2 N at 1.32 to 1.36 Å (N–C–N 110 to 114°)", "C8": "2 H at 1.09 Å (109° apart), 1 N at 1.45 Å and 1 C at 1.49 Å (N–C–C 113°)", "C10": "1 N at 1.31 Å and 2 S at 1.73 and 1.74 Å", "C11": "1 N at 1.30 Å, 1 C at 1.49 Å (N–C–C 122°) and 1 S at 1.73 Å", "H1, H2, H3, H4, H5, H6, H7, H8, H9, H10, H11, H12, H13, H14 and H15": "1 C at 1.08 to 1.10 Å", "O": "1 C at 1.21 Å", "N1, N4 and N5": "1 C at 1.30 to 1.32 Å and 1 N at 1.35 to 1.36 Å (C–N–N 103 to 114°)", "N2": "2 C at 1.32 and 1.36 Å (103° apart)", "N3": "2 C at 1.34 and 1.45 Å and 1 N at 1.35 Å", "S1 and S2": "2 C at 1.73 to 1.80 Å (87 to 98° apart)"}, "lowest_mixture_of_other_formulas": [{"formula": "(NH4)2S", "space_group": "Fm-3m", "share_of_atoms": 0.378, "formation_energy_eV_per_atom": -0.377, "structure_is_from": "OQMD"}, {"formula": "C", "share_of_atoms": 0.289}, {"formula": "NH4CH2O2N", "space_group": "Ibam", "share_of_atoms": 0.162, "formation_energy_eV_per_atom": -0.731, "structure_is_from": "the Materials Project"}, {"formula": "C3H6N6", "space_group": "P2_1/c", "share_of_atoms": 0.098, "formation_energy_eV_per_atom": -0.23}, {"formula": "(NH4)2S5", "space_group": "P2_1/c", "share_of_atoms": 0.073, "formation_energy_eV_per_atom": -0.3, "structure_is_from": "the Materials Project"}], "energy_above_that_mixture_meV_per_atom": 244}, "measured": ["Measured at an unlisted temperature: a = 8.972 Å, b = 10.110 Å, c = 10.173 Å, α = 60.73°, β = 80.34° and γ = 65.42° (Acta Crystallographica E, 2008; COD 2217703). The relaxed volume is 7.9% smaller. In the measured cell, the relaxed fractional coordinates put the farthest atom 0.62 Å from its measured place. One C atom's nearest N in the measured crystal lies at 1.27 Å, and in the relaxed one those two lie 1.30 Å apart. Either the calculation or the measurement may be at fault, since published coordinates are often much less sure than the cell."], "notes_on_the_results": {"notes": ["DFT reaches this structure both by itself and after a learned potential has taken the relaxation's first steps. No distortion of lower symmetry was looked for, except any that an order of spins or orbitals brings, so the crystal may be unstable against one.", "Its volume ends 8% smaller than in the measured structure from which it began. The calculation leaves out thermal and zero-point expansion.", "The strongest bonds, judged by their lengths, form separate C₁₁H₁₅ON₅S₂ groups, and the shortest contact between those is H–N at 2.18 Å. Between atoms other than H it is C–O at 3.08 Å.", "No moments survive from a start with parallel spins.", "The band gap is direct, at the zone-boundary point k = (0.5, 0, −0.5). The conduction bands are as low at a point near k = (−0.39, 0.25, 0.43), to within 0.01 eV. Here k is in the reciprocal axes of the conventional cell."]}, "run_times": {"relaxation_and_ground_state": ["The learned potential PET-MAD, first guess at the structure, which DFT may not use (68 atoms): 81 s on 4 vCPUs (AMD EPYC).", "r²SCAN+rVV10 single point, 2 runs (68 atoms, spin-polarised): 14 s (18 k-points) and 16 s (16 k-points) on 16 vCPUs (AMD EPYC).", "r²SCAN+rVV10 relaxation, 5 runs (68 atoms): from 7 s (12 k-points, 2 steps) to 56 s (18 k-points, 14 steps) on 16 vCPUs, summing to 2.2 min.", "r²SCAN+rVV10 single point with band energies, 2 runs (68 atoms, 18 k-points): 14 s (bands at 38 k-points) and 24 s (bands at 97 k-points) on 16 vCPUs (AMD EPYC).", "Together these used 60 vCPU-minutes."]}}